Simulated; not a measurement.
{"formula": "V", "space_group": "Im-3m", "property": "sound speeds, the Debye temperature, and rough estimates of the thermal conductivity", "method": {"name": "Christoffel's equation for sound, starting from the crystal as relaxed in r²SCAN", "program": "VASP 6.6.1", "run_in": "r²SCAN", "by_quantity": ["Debye temperature, longitudinal speed of sound, transverse speed of sound: r²SCAN, from the elastic constants"], "in_general": "The elastic constants, from strained cells in the ground state's own method, give the speeds and the Debye temperature. Cahill's model gives the conductivity of a glass, and Slack's formula a rough one for the crystal, with no scattering calculated and the anharmonicity guessed from Poisson's ratio. In our test on 51 measured crystals, with r²SCAN's elastic constants, Slack's was typically off by a factor of 2.6, either way. The ground state's own program gives the stresses. Our own scripts fit the elastic constants to them, and apply the published formulas."}, "values": {"longitudinal_sound_speed_of_a_polycrystal_in_km/s": 6.0, "shear_sound_speed_of_a_polycrystal_in_km/s": 2.09, "Debye_mean_of_the_sound_speeds_in_km/s": 2.28, "highest_sound_speed_in_any_direction_in_km/s": 6.55, "lowest_sound_speed_in_any_direction_in_km/s": 1.56, "acoustic_impedance_of_a_polycrystal_in_MRayl": 38.3, "Debye_temperature_from_the_elastic_constants_in_K": 287, "least_lattice_thermal_conductivity_at_300_K_by_Cahill's_model_in_W/(m_K)": 0.87, "lattice_thermal_conductivity_at_300_K_by_Slack's_formula_in_W/(m_K)": null}, "structure": {"cell": {"a": 2.982}, "sites": [["V", "2a", 0, 0, 0]], "relaxed_in": "r²SCAN", "starting_structure": "a measured one from the Crystallography Open Database"}, "notes_on_the_results": {"notes": ["Sound, from the elastic constants by VASP's r²SCAN: in a polycrystal 6.00 km/s lengthwise and 2.09 in shear, from a bulk modulus of 193 GPa, a shear modulus of 27.8 GPa and a density of 6.38 g/cm³. Its acoustic impedance is 38.3 MRayl.", "The three waves' speeds in km/s are 6.55, 1.56 and 1.56 along a. Over all directions they range from 1.56 to 6.55.", "Debye temperature: 287 K, from a mean speed of 2.28 km/s, which is over the single crystal's directions and weights the slowest waves most.", "Cahill's model gives 0.87 W/(m K) at 300 K for the conductivity that its lattice would have as a glass, which is roughly the least that it could have.", "In r²SCAN it is a metal, whose electrons carry and scatter heat, so Slack's estimate is left out."]}, "run_times": {"this_calculation": ["The learned potential PET-OMat, finite-difference Hessian to precondition DFT's relaxation, 2 runs (1 atom): 1 s each on 4 vCPUs (AMD EPYC).", "VASP, r²SCAN relaxation in a fixed cell for the elastic constants, 2 runs (1 atom, 31×31×31 k-mesh, 1 step): 99 s to 2.2 min each on 16 vCPUs.", "Together these used 63 vCPU-minutes."]}}